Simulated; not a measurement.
{"formula": "ZrSnO4", "space_group": "I-4m2", "property": "Raman spectrum", "method": {"name": "harmonic modes at Γ, from force constants, Born charges and Raman tensors by perturbation theory in r²SCAN, with Placzek's formula for a powder's areas at 532 nm and 300 K, off resonance", "program": "The DFT code, with our own scripts for the modes, their symmetries and their areas", "known_error": "In our tests on 40 insulators, half of 110 measured Raman lines were met within 1.4%, and nine in ten within 7%; the line of largest area was the one that is measured strongest in 8 of 10 crystals (whose spectra we took from memory), and no efficiency was set against a measured one."}, "notes": ["Strongest means of largest area. Widths aren't calculated, and a narrow line may stand taller.", "Only a few kinds of bond are examined in naming a mode's motion, so it may also stretch others.", "Stability away from Γ wasn't calculated.", "The values leave out spin–orbit coupling.", "The remaining notes are on the crystal's structure and ground state.", "The gap in r²SCAN is typically 20 to 30% too narrow, by our tests."], "caution": "Some of these results are doubtful; see the notes after them.", "values": {"lines_allowed_by_symmetry": 10, "strongest_line_cm-1": 522, "strongest_line_percent_of_area": 24, "strongest_line_efficiency_1e-9_per_cm_per_sr": 97, "total_efficiency_1e-9_per_cm_per_sr": 410, "lines": [{"frequency_cm-1": 146, "symmetry": "E", "area_percent_of_strongest": 71, "kinetic_energy_and_motion": "Zr 37%, Sn 32%, O 31%"}, {"frequency_cm-1": 193, "symmetry": "E", "area_percent_of_strongest": 26, "kinetic_energy_and_motion": "O 72%, Zr 16%"}, {"frequency_cm-1": 271, "symmetry": "E", "area_percent_of_strongest": 3, "kinetic_energy_and_motion": "O 86%"}, {"frequency_cm-1": 301, "symmetry": "B2", "area_percent_of_strongest": 48, "kinetic_energy_and_motion": "Zr 53%, Sn 46%"}, {"frequency_cm-1": 398, "symmetry": "B2", "area_percent_of_strongest": 9, "kinetic_energy_and_motion": "O 78%; stretches Zr–O"}, {"frequency_cm-1": 494, "symmetry": "A1", "area_percent_of_strongest": 52, "kinetic_energy_and_motion": "O 100%; stretches Zr–O"}, {"frequency_cm-1": 522, "symmetry": "E", "area_percent_of_strongest": 100, "kinetic_energy_and_motion": "O 91%; stretches Zr–O"}, {"frequency_cm-1": 528, "symmetry": "B2", "area_percent_of_strongest": 10, "kinetic_energy_and_motion": "O 98%; stretches Sn–O"}, {"frequency_cm-1": 535, "symmetry": "A1", "area_percent_of_strongest": 75, "kinetic_energy_and_motion": "O 100%; stretches Sn–O"}, {"frequency_cm-1": 708, "symmetry": "E", "area_percent_of_strongest": 24, "kinetic_energy_and_motion": "O 96%; stretches Sn–O"}], "optical_modes_by_where_symmetry_allows_them": {"Raman": "2A1", "Raman and infrared": "3B2 + 5E"}, "mean_electronic_permittivity": 3.94}, "structure": {"cell": {"a": 3.969, "c": 10.718}, "sites": [["Zr", "2a", 0, 0, 0], ["Sn", "2c", 0, 0.5, 0.25], ["O", "4e", 0, 0, 0.2027], ["O", "4f", 0, 0.5, 0.0541]], "relaxed_in": "r²SCAN", "starting_structure": "a calculated one from the Alexandria database"}, "ground_state": {"method": "r²SCAN", "program": "dft", "energy_above_hull_meV_per_atom": 86, "magnetic_order": "none"}, "notes_on_the_results": {"notes": ["The line at 535 cm⁻¹ is 75% as strong as the strongest, so the calculation's error could make them change places.", "For the three strongest lines, the sites with at least 15% of the kinetic energy are: O2 (72%) and O1 (18%) in the E line at 522 cm⁻¹; O2 (75%) and O1 (25%) in the A1 line at 535 cm⁻¹; Zr (37%), Sn (32%) and O2 (19%) in the E line at 146 cm⁻¹. An element's sites are numbered in the structure's order.", "Polar modes are given at their transverse frequencies, with only the Raman area that is scattered within about 15 cm⁻¹ of those. Their longitudinal and oblique waves scatter at other frequencies, up to 770 cm⁻¹, and are left out of the lines, the total and the shares.", "The remaining notes are on the crystal's structure and ground state.", "Another structure of this formula, one from Alexandria in space group Cmmm, lies 44 meV per atom below the crystal."]}, "run_times": {"this_property": ["r²SCAN DFPT Γ-point phonons, permittivity and Born charges with their ground state (6 atoms, 128 k-points, further k-points of its own for the field's response): 23 s on 4 vCPUs (AMD EPYC).", "r²SCAN DFPT Raman tensors and χ⁽²⁾ with their ground state (6 atoms, 4×4×4 k-mesh, 6×6×6 k-mesh for the density and further k-points of its own for the field's response): 22 s on 16 vCPUs (Intel Xeon).", "Together these used 7.4 vCPU-minutes."]}}